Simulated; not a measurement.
{"formula": "C11H12O6", "space_group": "P-1", "property": "spin–orbit splittings at the band edges", "method": {"name": "r²SCAN with spin–orbit coupling", "program": "dft", "known_error": "In our tests on 11 semiconductors with no atom heavier than tellurium, r²SCAN's split-off energies were typically 5% under the measured ones (in Carrier and Wei, arXiv:cond-mat/0403409), while its gaps are usually too narrow, and its spin splittings have had only one test against measurement (Sakano et al., arXiv:1205.3005)."}, "notes": ["The bands, and so the gap, were made self-consistent with spin–orbit coupling, with no atom moved.", "The crystal has an inversion, which with time reversal keeps every level twofold, so no band's spins are split.", "Coordinates of k are in the reciprocal axes of the conventional cell.", "The remaining notes are on the crystal's structure and ground state.", "In a crystal of molecules, the gap in r²SCAN+rVV10 was typically 35 to 45% narrower than by G₀W₀ in our tests."], "caution": "The crystal's structure or ground state is in some doubt; see the notes after the results.", "structure": {"cell": {"a": 7.054, "b": 7.66, "c": 10.147, "alpha": 104.91, "beta": 107.08, "gamma": 87.29}, "sites": [["C", "2i", -0.0127, 0.2025, 0.4212], ["C", "2i", 0.0568, 0.7022, 0.4547], ["C", "2i", 0.0494, 0.4101, 0.8162], ["C", "2i", 0.0909, 0.3307, 0.68], ["C", "2i", 0.0913, 0.028, 0.1763], ["C", "2i", 0.1778, 0.1431, 0.4279], ["C", "2i", 0.2855, 0.273, 0.6813], ["C", "2i", 0.3848, 0.6776, 0.5975], ["C", "2i", 0.3273, 0.1815, 0.5578], ["C", "2i", 0.4588, 0.3136, 0.8141], ["C", "2i", 0.4715, 0.1811, 0.9015], ["H", "2i", -0.0394, 0.9492, 0.1662], ["H", "2i", 0.1216, 0.4526, 0.0867], ["H", "2i", 0.1283, 0.83, 0.6787], ["H", "2i", 0.0484, 0.1604, 0.1574], ["H", "2i", 0.167, -0.0442, 0.1001], ["H", "2i", 0.3348, 0.6156, 0.6676], ["H", "2i", 0.412, 0.8223, 0.6445], ["H", "2i", 0.4033, 0.8728, 0.9223], ["H", "2i", 0.4041, 0.6977, 0.2172], ["H", "2i", 0.5202, 0.6155, 0.5807], ["H", "2i", 0.4599, 0.45, 0.881], ["H", "2i", 0.4773, 0.1415, 0.5609], ["O", "2i", 0.1092, 0.4905, 0.1863], ["O", "2i", 0.157, 0.3835, 0.93], ["O", "2i", 0.2409, 0.6437, 0.4597], ["O", "2i", 0.2324, 0.0489, 0.3136], ["O", "2i", 0.3853, 0.0322, 0.8518], ["O", "2i", 0.4089, 0.7686, 0.968]], "relaxed_in": "r²SCAN+rVV10", "starting_structure": "a measured one from the Crystallography Open Database"}, "values": {"r²SCAN_gap_without_the_coupling_eV": 3.27, "r²SCAN_gap_with_the_coupling_eV": 3.27, "valence_top_at": "zone-boundary point k = (0, 0.5, −0.5)", "conduction_bottom_at": "Γ", "valence_spin_splitting_meV": 0, "valence_spin_splitting_coefficient_α_eV_Å": 0, "conduction_spin_splitting_meV": 0, "conduction_spin_splitting_coefficient_α_eV_Å": 0}, "ground_state": {"method": "r²SCAN+rVV10", "program": "dft", "energy_above_hull_meV_per_atom": 210, "magnetic_order": "none"}, "notes_on_the_results": {"notes": ["Without the coupling, neither edge is a threefold level that lies clear of the other bands, so no split-off energy is given.", "The remaining notes are on the crystal's structure and ground state.", "The crystal's relaxation moved far from the starting structure.", "Its volume ends 8% smaller than in the measured structure from which it began. The calculation leaves out thermal and zero-point expansion."]}, "run_times": {"this_property": ["r²SCAN single point, 2 runs (58 atoms): 8 s (24 k-points) and 12 s (84 k-points) on 16 vCPUs (AMD EPYC).", "r²SCAN single point with band energies, 3 runs (58 atoms, 24 k-points): from 14 s (bands at 30 k-points) to 26 s (bands at 107 k-points) on 16 vCPUs, summing to 59 s.", "r²SCAN+SOC single point with band energies (58 atoms, 24 k-points, with a search for the band edges over many further k-points): 26 s on 16 vCPUs (AMD EPYC).", "Together these used 28 vCPU-minutes."]}}